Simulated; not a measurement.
{"subject": "A step of wet etching: the Si–N bond of Si(NHSiH₃)F₂–NHSiH₃, attacked in water by HF with HCl, with 3 further water molecules", "context": "The cluster is a free molecule that stands for one site of silicon nitride, with no lattice to hold it. The etchant is met in HF–HCl cleans. Clusters and etchants are crossed systematically, so this needn't be a workable etch, and one step's rate isn't a film's etch rate.", "cluster_smiles": "F[Si:1](F)(N[SiH3])[NH:2][SiH3]", "etchant_smiles": "[FH:3].Cl", "numbered_atoms": "1 is the centre, 2 leaves it, and 3 or an atom like it attacks. Protons on N, O, S and halogens are free to move, so the names are of the starting forms.", "total_charge": 0, "method": {"search": "A learned potential (OrbMol-v2), with a correction for the solvent that we fitted to DFT, searched at random for the complexes, intermediates and saddles, with protons passing directly or by way of the other molecules. It kept only paths on which the named etchant breaks the named bond, though a water may bind the centre too, and which leave the cluster's other bonds whole. So an attack by another of the molecules, on another bond or on a capping group may be faster. Most of that search ran on a quicker network that we taught to copy the potential, which then refined the lowest. All structures are closed shells, so no path by way of radicals, or of the solid's own electrons and holes, was searched.", "structures_and_vibrations": "B3LYP-D4 in PySCF, in a C-PCM continuum of water with SMD's radii (but at least 2 Å for metals), then converged the lowest candidates, followed each saddle downhill to both its ends by relaxations in short steps, and gave the vibrations, by differences of its forces. Its basis is def2-SVP on H to F, and def2-TZVP on heavier atoms without the main groups' f functions, with diffuse functions on N, chalcogens and halogens. Every structure, vibration and energy here is from DFT or beyond. ", "energies": "Final energies are single points by PySCF, in the def2-TZVPD basis with density fitting, in SMD's continuum of water at 25 °C, with SMD18's radii for Br and I and at least 2 Å for each metal. Elements past Kr have def2's scalar-relativistic core potentials, and there is no other relativity, no spin–orbit coupling and no counterpoise correction. The second continuum is C-PCM, with 1.2 times the van der Waals radii (1.32 Å for H, and at least 2.4 Å for metals) and no surface tensions. The values in a vacuum are on the same structures. There most ions with two or more negative charges don't bind their last electrons, which only the basis holds in. CCSD(T) is a composite estimate of its basis limit in a vacuum, with ωB97M-V's solvation energy added: Hartree–Fock in quadruple zeta, MP2's correlation extrapolated from triple and quadruple zeta (both by PySCF), and Psi4's DLPNO-CCSD(T) less its local MP2 in triple zeta, with its normal cut-offs, but for a tight one on pairs and looser ones on triples. The bases are jun-cc-pV(n+d)Z for H, B to F and Al to Cl, cc-pwCVnZ for the d block, and aug-cc-pwCVnZ less its highest diffuse shell for the heavier p block, with core potentials from Cu on. The d block's outer cores and the heavier p block's d shells are correlated, and other cores are frozen. On 14 small reactions of ours, the local approximation was 0.014 eV (0.6% of their mean size) from canonical CCSD(T) on average, and at most 0.04 eV (3%), and bound every complex a little too weakly.", "charges_and_bond_orders": "Charges, Wiberg's bond orders (both in intrinsic atomic orbitals) and frontier levels are ωB97M-V's in SMD. Atoms are numbered by their lines in that point's own structure, and angles are in degrees.", "free_energies": "A free energy adds to each method's energy the zero-point and thermal terms of a rigid rotor and harmonic oscillator, with Grimme's free-rotor entropy for soft modes, at 1 mol/L. Each state is the lowest arrangement that was found for it, with no symmetry number or entropy of conformers, so values are for one bond. Changes of conformer and of hydrogen bonds, the moves of protons away from an intermediate's centre or within the reactants' and products' complexes, and a metal's uptake of water are all taken to be fast.", "barriers_and_rates": "The barrier is the largest rise in free energy along the path, from the separate reactants, their complex, or any intermediate that is reached before that rise's top. B3LYP-D4, with estimated thermal terms, judges which minima off the path are so reached. But where such a minimum seemed deep enough to raise the barrier, and its way in lay within about 30 kJ/mol of that top, ωB97M-V at 25 °C settles it for all methods. Every method's barrier is along the path that is lowest by ωB97M-V, which needn't be its own lowest. Rates are Eyring's, with no tunnelling or recrossing. The continuum is that of pure water at 25 °C at every temperature, which is a rough stand-in for a hot or concentrated bath, and its own entropy is counted in the energy. Bringing molecules together costs a gas's entropy here, so a barrier from the separate reactants probably grows too fast with temperature, by roughly 15 kJ/mol in 100 K, and these rates give no reliable activation energy."}, "known_errors": "These calculations missed their check against measurements, in every method. On 31 measured rates of molecules in water, ωB97M-V's barriers are 13 kJ/mol (17%) off on average, which is over a hundredfold in rate. It orders 49 of 53 clearly different pairs of molecules' rates rightly, but its differences are about as far off as the measured ones are large. Against 19 etch rates of Si, Ge and their compounds, each taken as one site's barrier, it's 27 kJ/mol (30%) off, and orders only 16 of 21 clear pairs rightly, so it doesn't predict selectivities. Its 22 activation energies are 30 kJ/mol (51%) too low on average. No molecule tested an oxidation, fluoride's attack on Si, or any bond of Si or Ge but Si–O, and nothing tested HfO₂, ZrO₂, a low-k film or any III–V compound but AlN. For Si–N bonds, ωB97M-V's barriers are 38 kJ/mol (40%) too low on average against six etch rates of silicon nitride, and they wrongly make it faster than silica in dilute HF. In our own tests, three new searches in place of the one, with an earlier and less thorough way of following them up, moved 102 barriers by 4 kJ/mol (6%) on average, 13 of them by over 10, and by at most 26. Converging and vibrating the structures again in a triple-zeta basis on every atom moved 21 smaller cases' barriers by 1.2 kJ/mol (1.4%) on average, and by at most 4. The forces leave out the grid's response. Adding it, on a finer grid, moved 34 structures' free energies by 0.3 kJ/mol on average (0.4% of a typical barrier), and by at most 3.", "separate_reactants": {"about": "The zero of every level is the cluster alone at 1 mol/L, and the etchant together with its waters at 1 mol/L, each in the continuum. That leaves out the coming together of Cl⁻, H₃O⁺ and HF from a dilute bath, whose free energy is +45 kJ/mol by ωB97M-V at 1 mol/L, from three waters round each.", "cluster": {"centre": "Si2", "centre's_charge": 1.96, "centre's_neighbours": [{"atoms": "Si2–N6", "group": "NH(Si), which leaves", "length_ang": 1.686, "bond_order": 0.83, "charge": -1.21, "hydrogen_bonds_accepted": 0}, {"atoms": "Si2–F1", "group": "F", "length_ang": 1.614, "bond_order": 0.62, "charge": -0.58, "hydrogen_bonds_accepted": 0, "angle_from_the_leaving_atom": 106}, {"atoms": "Si2–F3", "group": "F", "length_ang": 1.614, "bond_order": 0.62, "charge": -0.58, "hydrogen_bonds_accepted": 0, "angle_from_the_leaving_atom": 114}, {"atoms": "Si2–N4", "group": "NH(Si)", "length_ang": 1.686, "bond_order": 0.83, "charge": -1.21, "hydrogen_bonds_accepted": 0, "angle_from_the_leaving_atom": 114}], "highest_filled_eV": -10.273, "lowest_empty_eV": 0.793}, "etchant_with_its_waters": {"molecules": "Cl⁻ + HF + H₃O⁺ + 2 H₂O", "highest_filled_eV": -9.801, "imaginary_modes_counted_as_real_per_cm": ["38i"]}}, "mechanism": "associative: the centre takes a new group, and the bond breaks afterwards", "lowest_path_found": [{"point": "the reactants' complex", "molecules": "Si₃H₈N₂F₂ + HF + Cl⁻ + H₃O⁺ + 2 H₂O", "free_energy_at_25_C_kJ_per_mol": {"ωB97M-V": 28.3, "PBE0-D3(BJ)": 23.6, "r²SCAN-D4": 25.0, "LC-ωPBE-D3(BJ)": 28.3, "ωB97M-V in C-PCM": 34.0}, "energy_without_thermal_terms_by_ωB97M-V_kJ_per_mol": -35.2, "centre": "Si2", "centre's_charge": 1.96, "centre's_neighbours": [{"atoms": "Si2–N6", "group": "NH(Si), which leaves", "length_ang": 1.712, "bond_order": 0.78, "charge": -1.18, "hydrogen_bonds_accepted": 1}, {"atoms": "Si2–F1", "group": "F", "length_ang": 1.608, "bond_order": 0.64, "charge": -0.57, "hydrogen_bonds_accepted": 0, "angle_from_the_leaving_atom": 113}, {"atoms": "Si2–F3", "group": "F", "length_ang": 1.609, "bond_order": 0.63, "charge": -0.57, "hydrogen_bonds_accepted": 0, "angle_from_the_leaving_atom": 107}, {"atoms": "Si2–N4", "group": "NH(Si)", "length_ang": 1.675, "bond_order": 0.85, "charge": -1.21, "hydrogen_bonds_accepted": 0, "angle_from_the_leaving_atom": 112}]}, {"point": "saddle 1", "what": "Between the two ends of its descents, Si2–F8 forms and H22 moves from F8 to O10.", "unstable_mode_per_cm": "85i", "that_mode_mostly_changes": ["Si2–F8", "F8–H22", "O10–H22"], "free_energy_at_25_C_kJ_per_mol": {"ωB97M-V": 39.7, "PBE0-D3(BJ)": 44.7, "r²SCAN-D4": 39.4, "LC-ωPBE-D3(BJ)": 44.3, "ωB97M-V in C-PCM": 40.4}, "energy_without_thermal_terms_by_ωB97M-V_kJ_per_mol": -26.1, "centre": "Si2", "centre's_charge": 1.99, "centre's_neighbours": [{"atoms": "Si2–N6", "group": "NH₂(Si), which leaves", "length_ang": 1.794, "bond_order": 0.6, "charge": -0.97, "hydrogen_bonds_accepted": 0}, {"atoms": "Si2–F1", "group": "F", "length_ang": 1.59, "bond_order": 0.66, "charge": -0.56, "hydrogen_bonds_accepted": 0, "angle_from_the_leaving_atom": 105}, {"atoms": "Si2–F3", "group": "F", "length_ang": 1.601, "bond_order": 0.64, "charge": -0.57, "hydrogen_bonds_accepted": 0, "angle_from_the_leaving_atom": 100}, {"atoms": "Si2–N4", "group": "NH(Si)", "length_ang": 1.664, "bond_order": 0.9, "charge": -1.19, "hydrogen_bonds_accepted": 0, "angle_from_the_leaving_atom": 119}, {"atoms": "Si2–F8", "group": "F", "length_ang": 2.761, "bond_order": 0.06, "charge": -0.63, "hydrogen_bonds_accepted": 1, "angle_from_the_leaving_atom": 69}], "other_changing_bonds": [{"atoms": "F8–H22", "length_ang": 1.168, "bond_order": 0.38}, {"atoms": "O10–H22", "length_ang": 1.182, "bond_order": 0.45}]}, {"point": "intermediate 1", "what": "an adduct", "molecules": "Si₃H₉N₂F₃ + Cl⁻ + H₃O⁺ + 2 H₂O", "free_energy_at_25_C_kJ_per_mol": {"ωB97M-V": -17.0, "PBE0-D3(BJ)": -9.0, "r²SCAN-D4": -15.6, "LC-ωPBE-D3(BJ)": -11.8, "ωB97M-V in C-PCM": -11.5}, "energy_without_thermal_terms_by_ωB97M-V_kJ_per_mol": -96.8, "note": "It's the same molecule as intermediate 2, but for its conformer and any protons away from the centre, with a like group named as the one that leaves. So no saddle need be crossed between them.", "centre": "Si2", "centre's_charge": 1.94, "centre's_neighbours": [{"atoms": "Si2–N6", "group": "NH₂(Si), which leaves", "length_ang": 1.858, "bond_order": 0.53, "charge": -0.95, "hydrogen_bonds_accepted": 0}, {"atoms": "Si2–F1", "group": "F", "length_ang": 1.7, "bond_order": 0.49, "charge": -0.62, "hydrogen_bonds_accepted": 0, "angle_from_the_leaving_atom": 87}, {"atoms": "Si2–F3", "group": "F", "length_ang": 1.629, "bond_order": 0.61, "charge": -0.59, "hydrogen_bonds_accepted": 0, "angle_from_the_leaving_atom": 112}, {"atoms": "Si2–N4", "group": "NH(Si)", "length_ang": 1.702, "bond_order": 0.83, "charge": -1.18, "hydrogen_bonds_accepted": 0, "angle_from_the_leaving_atom": 123}, {"atoms": "Si2–F8", "group": "F", "length_ang": 1.73, "bond_order": 0.47, "charge": -0.6, "hydrogen_bonds_accepted": 1, "angle_from_the_leaving_atom": 88}]}, {"point": "intermediate 2", "what": "an adduct", "molecules": "Si₃H₉N₂F₃ + Cl⁻ + H₃O⁺ + 2 H₂O", "free_energy_at_25_C_kJ_per_mol": {"ωB97M-V": -16.7, "PBE0-D3(BJ)": -8.6, "r²SCAN-D4": -15.1, "LC-ωPBE-D3(BJ)": -11.5, "ωB97M-V in C-PCM": -11.4}, "energy_without_thermal_terms_by_ωB97M-V_kJ_per_mol": -96.9, "note": "It's the same molecule as intermediate 1, but for its conformer and any protons away from the centre, with a like group named as the one that leaves. So no saddle need be crossed between them.", "centre": "Si2", "centre's_charge": 1.94, "centre's_neighbours": [{"atoms": "Si2–N6", "group": "NH(Si), which leaves", "length_ang": 1.702, "bond_order": 0.83, "charge": -1.18, "hydrogen_bonds_accepted": 0}, {"atoms": "Si2–F1", "group": "F", "length_ang": 1.629, "bond_order": 0.62, "charge": -0.59, "hydrogen_bonds_accepted": 0, "angle_from_the_leaving_atom": 125}, {"atoms": "Si2–F3", "group": "F", "length_ang": 1.699, "bond_order": 0.49, "charge": -0.62, "hydrogen_bonds_accepted": 0, "angle_from_the_leaving_atom": 92}, {"atoms": "Si2–N4", "group": "NH₂(Si)", "length_ang": 1.858, "bond_order": 0.53, "charge": -0.95, "hydrogen_bonds_accepted": 0, "angle_from_the_leaving_atom": 122}, {"atoms": "Si2–F8", "group": "F", "length_ang": 1.729, "bond_order": 0.47, "charge": -0.6, "hydrogen_bonds_accepted": 1, "angle_from_the_leaving_atom": 92}]}, {"point": "saddle 2", "what": "Between the two ends of its descents, H23 moves from O10 to O11 and H26 moves from O11 to N6.", "unstable_mode_per_cm": "976i", "that_mode_mostly_changes": ["N6–H26", "O11–H26"], "free_energy_at_25_C_kJ_per_mol": {"ωB97M-V": -1.1, "PBE0-D3(BJ)": 0.3, "r²SCAN-D4": -6.2, "LC-ωPBE-D3(BJ)": 0.1, "ωB97M-V in C-PCM": 0.5}, "energy_without_thermal_terms_by_ωB97M-V_kJ_per_mol": -75.1, "centre": "Si2", "centre's_charge": 1.97, "centre's_neighbours": [{"atoms": "Si2–N6", "group": "NH₂(Si), which leaves", "length_ang": 1.787, "bond_order": 0.66, "charge": -1.06, "hydrogen_bonds_accepted": 0}, {"atoms": "Si2–F1", "group": "F", "length_ang": 1.62, "bond_order": 0.64, "charge": -0.57, "hydrogen_bonds_accepted": 0, "angle_from_the_leaving_atom": 121}, {"atoms": "Si2–F3", "group": "F", "length_ang": 1.685, "bond_order": 0.51, "charge": -0.61, "hydrogen_bonds_accepted": 0, "angle_from_the_leaving_atom": 91}, {"atoms": "Si2–N4", "group": "NH₂(Si)", "length_ang": 1.847, "bond_order": 0.56, "charge": -0.95, "hydrogen_bonds_accepted": 0, "angle_from_the_leaving_atom": 121}, {"atoms": "Si2–F8", "group": "F", "length_ang": 1.684, "bond_order": 0.53, "charge": -0.62, "hydrogen_bonds_accepted": 1, "angle_from_the_leaving_atom": 91}], "other_changing_bonds": [{"atoms": "N6–H26", "length_ang": 1.281, "bond_order": 0.44}, {"atoms": "O11–H26", "length_ang": 1.247, "bond_order": 0.4}]}, {"point": "intermediate 3", "what": "an adduct", "molecules": "Si₃H₁₀N₂F₃⁺ + Cl⁻ + 3 H₂O", "free_energy_at_25_C_kJ_per_mol": {"ωB97M-V": -15.2, "PBE0-D3(BJ)": -9.7, "r²SCAN-D4": -11.4, "LC-ωPBE-D3(BJ)": -11.3, "ωB97M-V in C-PCM": -21.9}, "energy_without_thermal_terms_by_ωB97M-V_kJ_per_mol": -92.6, "centre": "Si2", "centre's_charge": 1.99, "centre's_neighbours": [{"atoms": "Si2–N6", "group": "NH₂(Si), which leaves", "length_ang": 1.82, "bond_order": 0.59, "charge": -0.98, "hydrogen_bonds_accepted": 0}, {"atoms": "Si2–F1", "group": "F", "length_ang": 1.624, "bond_order": 0.62, "charge": -0.57, "hydrogen_bonds_accepted": 0, "angle_from_the_leaving_atom": 118}, {"atoms": "Si2–F3", "group": "F", "length_ang": 1.665, "bond_order": 0.56, "charge": -0.6, "hydrogen_bonds_accepted": 0, "angle_from_the_leaving_atom": 91}, {"atoms": "Si2–N4", "group": "NH₂(Si)", "length_ang": 1.915, "bond_order": 0.5, "charge": -0.96, "hydrogen_bonds_accepted": 0, "angle_from_the_leaving_atom": 91}, {"atoms": "Si2–F8", "group": "F", "length_ang": 1.622, "bond_order": 0.62, "charge": -0.58, "hydrogen_bonds_accepted": 0, "angle_from_the_leaving_atom": 118}]}, {"point": "saddle 3", "what": "Between the two ends of its descents, Si2–O12 forms.", "unstable_mode_per_cm": "101i", "that_mode_mostly_changes": ["Si2–O12"], "free_energy_at_25_C_kJ_per_mol": {"ωB97M-V": -11.9, "PBE0-D3(BJ)": -0.9, "r²SCAN-D4": -4.7, "LC-ωPBE-D3(BJ)": -5.0, "ωB97M-V in C-PCM": -19.8}, "energy_without_thermal_terms_by_ωB97M-V_kJ_per_mol": -87.6, "centre": "Si2", "centre's_charge": 1.97, "centre's_neighbours": [{"atoms": "Si2–N6", "group": "NH₂(Si), which leaves", "length_ang": 1.856, "bond_order": 0.55, "charge": -0.96, "hydrogen_bonds_accepted": 0}, {"atoms": "Si2–F1", "group": "F", "length_ang": 1.613, "bond_order": 0.61, "charge": -0.58, "hydrogen_bonds_accepted": 0, "angle_from_the_leaving_atom": 107}, {"atoms": "Si2–F3", "group": "F", "length_ang": 1.659, "bond_order": 0.56, "charge": -0.6, "hydrogen_bonds_accepted": 0, "angle_from_the_leaving_atom": 88}, {"atoms": "Si2–N4", "group": "NH₂(Si)", "length_ang": 1.902, "bond_order": 0.51, "charge": -0.95, "hydrogen_bonds_accepted": 0, "angle_from_the_leaving_atom": 89}, {"atoms": "Si2–F8", "group": "F", "length_ang": 1.635, "bond_order": 0.6, "charge": -0.58, "hydrogen_bonds_accepted": 0, "angle_from_the_leaving_atom": 142}, {"atoms": "Si2–O12", "group": "OH₂", "length_ang": 2.969, "bond_order": 0.05, "charge": -0.79, "hydrogen_bonds_accepted": 1, "angle_from_the_leaving_atom": 65}]}, {"point": "intermediate 4", "what": "an adduct", "molecules": "Si₃H₁₂N₂OF₃⁺ + Cl⁻ + 2 H₂O", "free_energy_at_25_C_kJ_per_mol": {"ωB97M-V": -82.7, "PBE0-D3(BJ)": -65.5, "r²SCAN-D4": -77.1, "LC-ωPBE-D3(BJ)": -77.4, "ωB97M-V in C-PCM": -82.7}, "energy_without_thermal_terms_by_ωB97M-V_kJ_per_mol": -177.5, "centre": "Si2", "centre's_charge": 1.92, "centre's_neighbours": [{"atoms": "Si2–N6", "group": "NH₂(Si), which leaves", "length_ang": 1.933, "bond_order": 0.47, "charge": -0.92, "hydrogen_bonds_accepted": 0}, {"atoms": "Si2–F1", "group": "F", "length_ang": 1.672, "bond_order": 0.54, "charge": -0.63, "hydrogen_bonds_accepted": 0, "angle_from_the_leaving_atom": 90}, {"atoms": "Si2–F3", "group": "F", "length_ang": 1.678, "bond_order": 0.52, "charge": -0.62, "hydrogen_bonds_accepted": 0, "angle_from_the_leaving_atom": 89}, {"atoms": "Si2–N4", "group": "NH₂(Si)", "length_ang": 1.928, "bond_order": 0.48, "charge": -0.92, "hydrogen_bonds_accepted": 0, "angle_from_the_leaving_atom": 180}, {"atoms": "Si2–F8", "group": "F", "length_ang": 1.68, "bond_order": 0.51, "charge": -0.62, "hydrogen_bonds_accepted": 0, "angle_from_the_leaving_atom": 90}, {"atoms": "Si2–O12", "group": "OH₂", "length_ang": 1.824, "bond_order": 0.45, "charge": -0.72, "hydrogen_bonds_accepted": 0, "angle_from_the_leaving_atom": 88}]}, {"point": "saddle 4", "what": "Between the two ends of its descents, H24 moves from O12 to O10.", "unstable_mode_per_cm": "432i", "that_mode_mostly_changes": ["O12–H24", "O10–H24"], "free_energy_at_25_C_kJ_per_mol": {"ωB97M-V": -67.2, "PBE0-D3(BJ)": -55.1, "r²SCAN-D4": -64.7, "LC-ωPBE-D3(BJ)": -65.6, "ωB97M-V in C-PCM": -67.7}, "energy_without_thermal_terms_by_ωB97M-V_kJ_per_mol": -148.0, "centre": "Si2", "centre's_charge": 1.91, "centre's_neighbours": [{"atoms": "Si2–N6", "group": "NH₂(Si), which leaves", "length_ang": 1.963, "bond_order": 0.44, "charge": -0.94, "hydrogen_bonds_accepted": 0}, {"atoms": "Si2–F1", "group": "F", "length_ang": 1.691, "bond_order": 0.51, "charge": -0.62, "hydrogen_bonds_accepted": 0, "angle_from_the_leaving_atom": 87}, {"atoms": "Si2–F3", "group": "F", "length_ang": 1.683, "bond_order": 0.52, "charge": -0.62, "hydrogen_bonds_accepted": 0, "angle_from_the_leaving_atom": 89}, {"atoms": "Si2–N4", "group": "NH₂(Si)", "length_ang": 1.936, "bond_order": 0.47, "charge": -0.94, "hydrogen_bonds_accepted": 0, "angle_from_the_leaving_atom": 89}, {"atoms": "Si2–F8", "group": "F", "length_ang": 1.677, "bond_order": 0.54, "charge": -0.63, "hydrogen_bonds_accepted": 0, "angle_from_the_leaving_atom": 177}, {"atoms": "Si2–O12", "group": "OH", "length_ang": 1.787, "bond_order": 0.5, "charge": -0.79, "hydrogen_bonds_accepted": 1, "angle_from_the_leaving_atom": 88}], "other_changing_bonds": [{"atoms": "O10–H24", "length_ang": 1.191, "bond_order": 0.43}, {"atoms": "O12–H24", "length_ang": 1.22, "bond_order": 0.4}]}, {"point": "intermediate 5", "what": "an adduct", "molecules": "Si₃H₁₁N₂OF₃ + Cl⁻ + H₃O⁺ + H₂O", "free_energy_at_25_C_kJ_per_mol": {"ωB97M-V": -68.6, "PBE0-D3(BJ)": -53.9, "r²SCAN-D4": -65.7, "LC-ωPBE-D3(BJ)": -65.6, "ωB97M-V in C-PCM": -71.6}, "energy_without_thermal_terms_by_ωB97M-V_kJ_per_mol": -152.8, "centre": "Si2", "centre's_charge": 1.91, "centre's_neighbours": [{"atoms": "Si2–N6", "group": "NH₂(Si), which leaves", "length_ang": 1.952, "bond_order": 0.45, "charge": -0.92, "hydrogen_bonds_accepted": 0}, {"atoms": "Si2–F1", "group": "F", "length_ang": 1.691, "bond_order": 0.52, "charge": -0.64, "hydrogen_bonds_accepted": 0, "angle_from_the_leaving_atom": 88}, {"atoms": "Si2–F3", "group": "F", "length_ang": 1.68, "bond_order": 0.52, "charge": -0.64, "hydrogen_bonds_accepted": 0, "angle_from_the_leaving_atom": 89}, {"atoms": "Si2–N4", "group": "NH₂(Si)", "length_ang": 1.937, "bond_order": 0.47, "charge": -0.93, "hydrogen_bonds_accepted": 0, "angle_from_the_leaving_atom": 177}, {"atoms": "Si2–F8", "group": "F", "length_ang": 1.703, "bond_order": 0.48, "charge": -0.62, "hydrogen_bonds_accepted": 0, "angle_from_the_leaving_atom": 90}, {"atoms": "Si2–O12", "group": "OH", "length_ang": 1.752, "bond_order": 0.54, "charge": -0.85, "hydrogen_bonds_accepted": 1, "angle_from_the_leaving_atom": 90}], "imaginary_modes_counted_as_real_per_cm": ["79i"]}, {"point": "saddle 5", "what": "Between the two ends of its descents, Si2–N6 breaks.", "unstable_mode_per_cm": "44i", "that_mode_mostly_changes": ["Si2–N6"], "free_energy_at_25_C_kJ_per_mol": {"ωB97M-V": -25.6, "PBE0-D3(BJ)": -11.5, "r²SCAN-D4": -21.2, "LC-ωPBE-D3(BJ)": -16.3, "ωB97M-V in C-PCM": -22.5}, "energy_without_thermal_terms_by_ωB97M-V_kJ_per_mol": -101.7, "centre": "Si2", "centre's_charge": 2.0, "centre's_neighbours": [{"atoms": "Si2–N6", "group": "NH₂(Si), which leaves", "length_ang": 3.372, "bond_order": 0, "charge": -1.04, "hydrogen_bonds_accepted": 0}, {"atoms": "Si2–F1", "group": "F", "length_ang": 1.635, "bond_order": 0.58, "charge": -0.58, "hydrogen_bonds_accepted": 0, "angle_from_the_leaving_atom": 67}, {"atoms": "Si2–F3", "group": "F", "length_ang": 1.67, "bond_order": 0.56, "charge": -0.62, "hydrogen_bonds_accepted": 0, "angle_from_the_leaving_atom": 93}, {"atoms": "Si2–N4", "group": "NH₂(Si)", "length_ang": 1.93, "bond_order": 0.47, "charge": -0.94, "hydrogen_bonds_accepted": 0, "angle_from_the_leaving_atom": 82}, {"atoms": "Si2–F8", "group": "F", "length_ang": 1.627, "bond_order": 0.59, "charge": -0.6, "hydrogen_bonds_accepted": 0, "angle_from_the_leaving_atom": 172}, {"atoms": "Si2–O12", "group": "OH", "length_ang": 1.674, "bond_order": 0.68, "charge": -0.85, "hydrogen_bonds_accepted": 1, "angle_from_the_leaving_atom": 69}]}, {"point": "the products' complex", "molecules": "Si₂H₆NOF₃ + SiH₆N⁺ + Cl⁻ + 2 H₂O", "free_energy_at_25_C_kJ_per_mol": {"ωB97M-V": -79.0, "PBE0-D3(BJ)": -67.2, "r²SCAN-D4": -72.1, "LC-ωPBE-D3(BJ)": -73.2, "ωB97M-V in C-PCM": -80.4}, "energy_without_thermal_terms_by_ωB97M-V_kJ_per_mol": -157.8, "centre": "Si2", "centre's_charge": 2.0, "centre's_neighbours": [{"atoms": "Si2–N6", "group": "NH₃(Si), which leaves", "length_ang": 5.022, "bond_order": 0, "charge": -0.8, "hydrogen_bonds_accepted": 0}, {"atoms": "Si2–F1", "group": "F", "length_ang": 1.668, "bond_order": 0.56, "charge": -0.63, "hydrogen_bonds_accepted": 0}, {"atoms": "Si2–F3", "group": "F", "length_ang": 1.639, "bond_order": 0.58, "charge": -0.59, "hydrogen_bonds_accepted": 0}, {"atoms": "Si2–N4", "group": "NH₂(Si)", "length_ang": 1.966, "bond_order": 0.44, "charge": -0.95, "hydrogen_bonds_accepted": 0}, {"atoms": "Si2–F8", "group": "F", "length_ang": 1.64, "bond_order": 0.58, "charge": -0.59, "hydrogen_bonds_accepted": 0}, {"atoms": "Si2–O12", "group": "OH", "length_ang": 1.639, "bond_order": 0.76, "charge": -0.93, "hydrogen_bonds_accepted": 0}]}], "barrier": {"at_25_C_kJ_per_mol": {"ωB97M-V": 57.1, "PBE0-D3(BJ)": 54.0, "r²SCAN-D4": 55.9, "LC-ωPBE-D3(BJ)": 61.1, "ωB97M-V in C-PCM": 60.2}, "range_over_the_methods_kJ_per_mol": 7.1, "that_range_as_percent_of_ωB97M-V's_barrier": 12, "by_ωB97M-V_it_runs": "from intermediate 4 to saddle 5", "its_parts_by_ωB97M-V_kJ_per_mol": {"energy_in_a_vacuum": 105.5, "the_continuum": -29.8, "zero_point_energy": -12.1, "thermal_enthalpy": 3.5, "minus_T_times_entropy": -10.1}, "the_same_rise_by_the_structures'_B3LYP-D4_kJ_per_mol": 52.5}, "rates": [{"celsius": 25, "barrier_by_ωB97M-V_kJ_per_mol": 57.1, "log10_of_the_rate_per_second_with_1_mol_per_L_of_etchant_with_its_parts_together": {"ωB97M-V": 2.8, "PBE0-D3(BJ)": 3.3, "r²SCAN-D4": 3.0, "LC-ωPBE-D3(BJ)": 2.1, "ωB97M-V in C-PCM": 2.2}}, {"celsius": 80, "barrier_by_ωB97M-V_kJ_per_mol": 55.9, "log10_of_the_rate_per_second_with_1_mol_per_L_of_etchant_with_its_parts_together": {"ωB97M-V": 4.6, "PBE0-D3(BJ)": 4.8, "r²SCAN-D4": 4.8, "LC-ωPBE-D3(BJ)": 4.0, "ωB97M-V in C-PCM": 4.1}}], "another_path": {"mechanism": "associative: the centre takes a new group, and the bond breaks afterwards", "points": ["the reactants' complex", {"point": "saddle 6", "what": "Between the two ends of its descents, Si2–F8 forms and H21 moves from F8 to O12.", "unstable_mode_per_cm": "106i", "that_mode_mostly_changes": ["Si2–F8", "F8–H21", "O12–H21"], "free_energy_at_25_C_kJ_per_mol": {"ωB97M-V": 44.2, "PBE0-D3(BJ)": 51.3, "r²SCAN-D4": 44.6, "LC-ωPBE-D3(BJ)": 50.8, "ωB97M-V in C-PCM": 42.7}, "energy_without_thermal_terms_by_ωB97M-V_kJ_per_mol": -18.9, "centre": "Si2", "centre's_charge": 1.96, "centre's_neighbours": [{"atoms": "Si2–N6", "group": "NH(Si), which leaves", "length_ang": 1.671, "bond_order": 0.88, "charge": -1.19, "hydrogen_bonds_accepted": 0}, {"atoms": "Si2–F1", "group": "F", "length_ang": 1.619, "bond_order": 0.6, "charge": -0.58, "hydrogen_bonds_accepted": 0, "angle_from_the_leaving_atom": 103}, {"atoms": "Si2–F3", "group": "F", "length_ang": 1.594, "bond_order": 0.66, "charge": -0.56, "hydrogen_bonds_accepted": 0, "angle_from_the_leaving_atom": 121}, {"atoms": "Si2–N4", "group": "NH₂(Si)", "length_ang": 1.791, "bond_order": 0.62, "charge": -0.99, "hydrogen_bonds_accepted": 0, "angle_from_the_leaving_atom": 119}, {"atoms": "Si2–F8", "group": "F", "length_ang": 2.483, "bond_order": 0.12, "charge": -0.58, "hydrogen_bonds_accepted": 2, "angle_from_the_leaving_atom": 79}], "other_changing_bonds": [{"atoms": "F8–H21", "length_ang": 1.165, "bond_order": 0.38}, {"atoms": "O12–H21", "length_ang": 1.184, "bond_order": 0.44}]}, "intermediate 2", "saddle 2", "intermediate 3", "saddle 3", "intermediate 4", "saddle 4", "intermediate 5", "saddle 5", "the products' complex"], "barrier_at_25_C_kJ_per_mol": {"ωB97M-V": 57.1, "PBE0-D3(BJ)": 54.0, "r²SCAN-D4": 55.9, "LC-ωPBE-D3(BJ)": 61.1, "ωB97M-V in C-PCM": 60.2}}, "net_reaction": {"about": "That bond's reaction with the neutral reagent, between separate molecules in the continuum with no explicit water, each at 1 mol/L but for water, which is pure. Against eight measured equilibria, ωB97M-V's net reactions are 28 kJ/mol (109%) too favourable for the four in which HF replaces a borate's OH, and 6 (47%) off on average for the rest. Against the NBS tables (Wagman et al., J. Phys. Chem. Ref. Data 11, Suppl. 2, 1982), ωB97M-V in SMD hydrates a lone HF 14 kJ/mol (43%) too weakly, and a water 4 kJ/mol (16%) too strongly, which by itself makes the side with HF too high.", "smiles": "F + F[Si](F)(N[SiH3])N[SiH3] >> F[Si](F)(F)N[SiH3] + N[SiH3]", "free_energy_at_25_C_kJ_per_mol": {"ωB97M-V": -54.6, "PBE0-D3(BJ)": -50.3, "r²SCAN-D4": -60.8, "LC-ωPBE-D3(BJ)": -46.9, "CCSD(T)": -56.7, "ωB97M-V in C-PCM": -57.0}, "energy_without_thermal_terms_by_ωB97M-V_kJ_per_mol": -46.4}, "other_saddles_or_held_points": {"about": "These are the structures' own B3LYP-D4 energies, with no thermal terms, above the reactants' complex. None is on the paths above.", "list": [{"between": ["the products' complex", "intermediate 4"], "is_a_saddle": true, "energy_kJ_per_mol": -27.1, "changing_bonds_ang": ["Si–N 3.02", "O–H 1.03", "O–H 1.51"]}, {"between": ["intermediate 1", "an adduct"], "is_a_saddle": true, "energy_kJ_per_mol": -9.3, "changing_bonds_ang": ["N–H 1.41", "O–H 1.14"]}, {"between": ["the reactants' complex", "an adduct"], "is_a_saddle": true, "energy_kJ_per_mol": 19.5, "changing_bonds_ang": ["Si–F 2.38", "F–H 1.11", "O–H 1.24"]}]}, "starts_in_the_search": 9215, "series": ["SiF–NHSiH₃, with F or NHSiH₃ on the centre, in which what changes is the number of NHSiH₃ groups on the centre", "Si(NHSiH₃)F₂–NHSiH₃ with each etchant"], "structures_ang": {"the separate cluster": ["F 1.047 -1.564 2.110", "Si 0.684 -1.222 0.575", "F 1.247 -2.531 -0.185", "N -0.971 -1.162 0.260", "Si -2.126 0.134 0.426", "N 1.510 0.198 0.194", "Si 1.306 1.330 -1.116", "H -1.381 -2.060 -0.014", "H -3.137 -0.185 1.464", "H -2.832 0.370 -0.856", "H -1.376 1.348 0.819", "H 2.313 0.393 0.799", "H 1.155 2.708 -0.588", "H 0.088 0.936 -1.858", "H 2.475 1.307 -2.031"], "the reactants' complex": ["F -2.013 0.993 2.598", "Si -1.329 0.531 1.218", "F -2.550 -0.189 0.458", "N -0.029 -0.465 1.570", "Si 0.432 -1.368 2.988", "N -0.860 1.856 0.240", "Si 0.613 2.806 0.500", "F -1.726 -1.450 -2.517", "Cl 2.165 -1.892 -0.434", "O -0.676 -2.895 -0.955", "O 1.859 0.288 -2.575", "O -0.566 0.825 -2.390", "H 0.592 -0.683 0.774", "H 1.837 -1.065 3.349", "H 0.312 -2.828 2.756", "H -0.469 -0.971 4.094", "H -1.649 2.442 -0.057", "H 0.571 3.925 -0.466", "H 1.779 1.935 0.245", "H 0.686 3.333 1.885", "H -1.262 -2.095 -1.803", "H 2.399 1.057 -2.331", "H 0.259 -2.587 -0.785", "H -1.127 -2.849 -0.095", "H 0.474 0.613 -2.483", "H 2.036 -0.396 -1.874", "H -0.702 1.182 -1.463", "H -1.058 -0.053 -2.449"], "saddle 1": ["F 1.841 -2.535 -0.050", "Si 0.489 -1.901 0.494", "F 0.177 -2.649 1.876", "N -0.815 -2.056 -0.528", "Si -0.931 -2.157 -2.278", "N 0.936 -0.273 1.101", "Si 2.039 -0.058 2.563", "F 1.214 -0.242 -1.590", "Cl -1.505 1.318 2.101", "O -0.125 1.682 -1.753", "O 0.445 3.164 0.391", "O -2.555 1.070 -0.859", "H -1.706 -2.202 -0.044", "H -1.240 -0.862 -2.920", "H 0.323 -2.718 -2.821", "H -2.054 -3.088 -2.547", "H 0.044 0.259 1.343", "H 1.246 -0.484 3.727", "H 3.209 -0.920 2.318", "H 2.370 1.377 2.575", "H 1.327 0.220 0.276", "H 0.543 0.707 -1.700", "H 0.168 2.277 -1.001", "H -1.067 1.433 -1.511", "H -0.144 2.701 1.030", "H 1.341 3.030 0.739", "H -2.356 1.148 0.103", "H -3.213 1.759 -1.037"], "intermediate 1": ["F 0.302 -2.479 1.091", "Si 0.102 -1.759 -0.435", "F -0.397 -3.175 -1.066", "N 1.704 -1.184 -0.440", "Si 2.896 -1.316 0.817", "N -1.311 -0.800 0.296", "Si -2.338 -1.591 1.584", "F -0.249 -0.989 -1.944", "Cl -0.447 1.832 1.806", "O 1.700 2.221 -0.436", "O -2.042 2.406 -0.832", "O -0.038 1.636 -2.192", "H -0.896 1.971 -1.712", "H 4.103 -0.601 0.333", "H 2.454 -0.692 2.088", "H 3.267 -2.725 1.102", "H -1.910 -0.430 -0.455", "H -1.612 -1.495 2.860", "H -3.586 -0.802 1.613", "H -2.594 -2.978 1.158", "H 1.987 -0.640 -1.254", "H 0.734 1.886 -1.539", "H 1.127 2.148 0.368", "H 1.977 3.151 -0.471", "H -1.651 2.351 0.075", "H -2.274 3.339 -0.960", "H -0.913 0.069 0.745", "H -0.093 0.645 -2.202"], "intermediate 2": ["F 1.997 -2.503 -1.088", "Si 1.257 -1.287 -0.295", "F 1.082 -2.263 1.086", "N -0.591 -1.357 -0.473", "Si -1.481 -2.855 0.079", "N 2.044 -0.069 0.595", "Si 2.346 -0.022 2.305", "F 1.292 -0.350 -1.747", "Cl -2.135 0.793 1.244", "O 0.070 1.984 -1.888", "O 0.162 2.789 0.515", "O -2.372 1.284 -1.846", "H -0.863 -1.119 -1.436", "H -0.724 -4.025 -0.399", "H -1.603 -2.795 1.543", "H -2.803 -2.773 -0.574", "H -0.996 -0.569 0.102", "H 1.099 -0.096 3.105", "H 3.245 -1.113 2.755", "H 3.009 1.277 2.583", "H 2.320 0.765 0.079", "H 0.587 1.136 -1.911", "H 0.172 2.370 -0.927", "H -0.931 1.719 -1.956", "H -0.140 3.705 0.625", "H -0.564 2.227 0.884", "H -2.483 1.159 -0.871", "H -2.994 1.987 -2.091"], "saddle 2": ["F 2.162 -2.252 -0.461", "Si 1.199 -1.010 -0.070", "F 0.774 -1.748 1.385", "N -0.584 -1.126 -0.538", "Si -1.450 -2.730 -0.310", "N 1.828 0.411 0.810", "Si 2.325 0.296 2.536", "F 1.502 -0.259 -1.546", "Cl -2.494 0.722 1.153", "O -0.067 2.225 -2.026", "O 0.134 2.275 0.599", "O -2.662 1.336 -1.963", "H -0.717 -0.787 -1.500", "H -2.597 -2.677 -1.235", "H -0.488 -3.784 -0.678", "H -1.868 -2.798 1.098", "H -1.139 -0.446 0.054", "H 3.175 -0.892 2.752", "H 3.093 1.533 2.800", "H 1.104 0.259 3.363", "H 2.564 0.860 0.249", "H 0.507 1.453 -2.171", "H 0.052 2.378 -0.404", "H -0.990 1.873 -2.103", "H -0.748 1.919 0.887", "H 0.952 1.344 0.733", "H -2.735 1.132 -1.004", "H -2.832 0.491 -2.408"], "intermediate 3": ["F -0.396 -0.784 -2.865", "Si 0.499 0.045 -1.793", "F 0.875 1.194 -2.938", "N 0.103 -1.319 -0.509", "Si 0.376 -3.048 -0.991", "N -0.336 1.295 -0.767", "Si -0.952 2.834 -1.533", "F 2.072 -0.242 -1.519", "Cl -2.783 -0.243 0.474", "O 1.285 -0.693 2.029", "O -1.187 -0.848 3.122", "O 1.520 1.864 1.163", "H 0.640 -1.126 0.368", "H 0.697 -3.790 0.245", "H -0.878 -3.524 -1.603", "H 1.501 -3.078 -1.945", "H -1.142 0.859 -0.249", "H -1.719 2.457 -2.733", "H -1.822 3.432 -0.501", "H 0.208 3.692 -1.823", "H -0.893 -1.221 -0.215", "H 1.530 0.979 1.608", "H 0.431 -0.774 2.531", "H 1.934 -1.237 2.499", "H -1.383 -0.147 3.762", "H -1.745 -0.636 2.336", "H 0.351 1.568 0.010", "H 1.216 2.491 1.837"], "saddle 3": ["F -0.543 -0.767 -2.748", "Si 0.493 -0.134 -1.686", "F 1.136 1.014 -2.695", "N -0.031 -1.319 -0.293", "Si 0.347 -3.088 -0.488", "N -0.404 1.237 -0.814", "Si -0.981 2.668 -1.793", "F 1.915 -0.941 -1.708", "Cl -2.940 -0.152 0.476", "O 1.060 -0.610 2.261", "O -1.364 0.180 3.175", "O 2.025 1.192 0.484", "H 0.412 -1.036 0.614", "H -0.647 -3.809 0.334", "H 0.219 -3.436 -1.914", "H 1.715 -3.293 0.020", "H -1.223 0.866 -0.273", "H -1.545 2.146 -3.049", "H -2.021 3.299 -0.955", "H 0.167 3.566 -1.996", "H -1.050 -1.195 -0.108", "H 1.895 0.632 1.282", "H 0.211 -0.326 2.692", "H 1.435 -1.306 2.821", "H -1.911 0.113 2.357", "H -1.394 1.118 3.419", "H 0.286 1.566 -0.103", "H 2.737 1.815 0.690"], "intermediate 4": ["F 0.087 -1.761 1.899", "Si -0.228 -0.763 0.594", "F -1.246 0.224 1.491", "N 1.281 0.339 1.068", "Si 1.150 1.425 2.514", "N -1.747 -1.861 0.120", "Si -1.514 -3.174 -1.112", "F 0.760 -1.668 -0.420", "Cl 2.245 2.859 -0.869", "O -0.881 2.838 -0.590", "O 1.131 0.609 -2.734", "O -0.611 0.282 -0.851", "H 2.080 -0.295 1.199", "H 0.679 0.616 3.653", "H 2.513 1.935 2.773", "H 0.233 2.526 2.180", "H -2.499 -1.234 -0.196", "H -0.548 -4.141 -0.563", "H -1.068 -2.541 -2.365", "H -2.839 -3.806 -1.290", "H 1.777 -0.106 -2.847", "H 0.052 0.282 -1.623", "H -0.840 1.261 -0.687", "H -1.139 3.131 0.299", "H 1.620 1.330 -2.266", "H 1.573 0.948 0.278", "H -2.111 -2.273 0.990", "H 0.089 3.019 -0.646"], "saddle 4": ["F -2.137 -1.490 0.078", "Si -1.346 -0.008 0.276", "F -2.757 0.857 -0.031", "N 0.318 -0.950 0.579", "Si 0.244 -2.739 0.829", "N -0.977 -0.056 -1.651", "Si -1.939 1.045 -2.715", "F -1.615 -0.024 1.932", "Cl 2.304 0.020 -1.863", "O 1.935 1.931 0.488", "O 2.183 0.303 2.588", "O -0.436 1.529 0.353", "H 0.779 -0.533 1.407", "H 1.619 -3.146 1.198", "H -0.146 -3.368 -0.445", "H -0.686 -3.031 1.934", "H -1.119 -1.022 -1.974", "H -1.820 2.420 -2.200", "H -3.329 0.556 -2.754", "H -1.327 0.951 -4.060", "H 1.004 -0.764 -0.183", "H 2.192 1.402 1.296", "H 2.260 1.402 -0.294", "H 0.756 1.778 0.434", "H 1.979 0.691 3.454", "H 3.000 -0.204 2.723", "H 0.034 0.120 -1.823", "H -0.973 2.331 0.421"], "intermediate 5": ["F -0.805 -0.971 2.279", "Si -0.511 -0.290 0.759", "F 0.811 -1.298 0.517", "N 0.642 1.018 1.603", "Si 0.022 2.694 1.853", "N -1.671 -1.657 -0.011", "Si -3.416 -1.252 -0.270", "F -1.853 0.737 0.966", "Cl 3.520 1.706 0.162", "O 2.627 -2.015 -2.384", "O 1.933 0.459 -1.998", "O -0.247 0.396 -0.831", "H 0.923 0.627 2.511", "H -1.060 2.648 2.854", "H 1.153 3.498 2.364", "H -0.428 3.213 0.548", "H -1.601 -2.495 0.581", "H -4.029 -2.433 -0.920", "H -3.485 -0.084 -1.166", "H -4.031 -1.018 1.048", "H 2.241 -0.498 -2.146", "H 0.978 0.423 -1.524", "H -0.844 1.114 -1.086", "H 2.925 -2.435 -1.561", "H 2.553 0.881 -1.311", "H 1.537 1.094 1.075", "H -1.251 -1.939 -0.906", "H 3.367 -2.123 -3.003"], "saddle 5": ["F -2.032 -1.108 0.087", "Si -1.493 0.183 0.933", "F -3.009 0.879 0.851", "N 0.251 -0.641 0.864", "Si 0.371 -2.442 1.022", "N -0.998 0.473 -2.390", "Si -1.710 -0.901 -3.135", "F -1.582 -0.125 2.528", "Cl 2.343 0.132 -1.627", "O 1.749 2.254 0.348", "O 2.317 0.973 2.507", "O -0.749 1.639 0.573", "H 0.851 -0.194 1.578", "H 1.752 -2.733 1.462", "H 0.105 -3.019 -0.307", "H -0.608 -2.884 2.033", "H 0.019 0.503 -2.282", "H -3.159 -0.947 -2.813", "H -1.030 -2.114 -2.619", "H -1.610 -0.947 -4.626", "H 0.721 -0.392 -0.030", "H 2.087 1.843 1.223", "H 2.043 1.604 -0.386", "H 0.739 2.127 0.408", "H 2.151 1.441 3.342", "H 3.213 0.608 2.590", "H -1.370 1.403 -2.572", "H -1.359 2.382 0.436"], "the products' complex": ["F -0.193 3.721 2.140", "Si -0.052 2.115 1.712", "F -1.144 1.708 2.864", "N -0.094 0.214 1.211", "Si -0.055 -1.024 2.521", "N -0.384 -0.686 -2.444", "Si 0.425 -2.301 -2.167", "F -0.602 2.427 0.199", "Cl 3.005 -0.092 0.310", "O -2.417 -0.351 -0.482", "O 1.346 1.434 -1.899", "O 1.564 2.091 1.982", "H -0.937 0.051 0.628", "H 0.438 -2.288 1.936", "H -1.436 -1.184 3.017", "H 0.854 -0.545 3.580", "H -0.723 -0.574 -3.408", "H 1.709 -2.246 -2.889", "H 0.584 -2.422 -0.709", "H -0.494 -3.312 -2.724", "H 0.713 0.034 0.587", "H 0.785 2.039 -1.385", "H -2.938 -1.138 -0.257", "H 0.268 0.126 -2.257", "H -3.068 0.359 -0.600", "H 1.951 1.029 -1.233", "H -1.208 -0.553 -1.811", "H 2.103 1.368 1.580"], "saddle 6": ["F 0.885 1.901 1.837", "Si -0.122 0.957 0.990", "F -1.104 2.035 0.347", "N 0.975 0.387 -0.305", "Si 2.714 0.979 -0.365", "N -0.664 -0.136 2.132", "Si -0.165 -0.327 3.802", "F -1.702 -0.399 -0.361", "Cl 1.737 -2.650 -0.184", "O -2.498 0.872 -2.605", "O 0.212 1.119 -2.833", "O -1.183 -2.642 -0.820", "H 0.572 0.599 -1.270", "H 3.283 0.341 -1.565", "H 3.364 0.535 0.879", "H 2.650 2.446 -0.490", "H -1.378 -0.791 1.812", "H -0.589 0.827 4.631", "H 1.309 -0.451 3.888", "H -0.815 -1.563 4.291", "H -1.461 -1.511 -0.610", "H 1.059 -0.667 -0.268", "H -2.356 0.444 -1.732", "H -2.951 1.706 -2.410", "H -0.777 1.077 -2.872", "H 0.522 0.493 -3.506", "H -0.190 -2.737 -0.652", "H -1.327 -2.842 -1.761"]}, "run_times": ["search by a learned potential (OrbMol-v2) plus a model of solvation (28 atoms): 886 s on 32 vCPUs (AMD EPYC).", "convergence of saddles, with the descents to their ends, by B3LYP-D4 in C-PCM water, in PySCF, 9 runs (28 atoms): 431 to 1,618 s each on 16 vCPUs (AMD EPYC, Intel Xeon).", "relaxation of the lowest candidates by B3LYP-D4 in C-PCM water, in PySCF, 9 runs (28 atoms): 177 to 632 s each on 16 vCPUs (AMD EPYC, Intel Xeon).", "vibrations by B3LYP-D4 in C-PCM water, in PySCF, 13 runs (28 atoms): 635 to 1,676 s each on 32 vCPUs (AMD EPYC, Intel Xeon).", "def2-TZVPD single points in PySCF, in four functionals in SMD water, and in ωB97M-V also in C-PCM and a vacuum, 16 runs (28 atoms): 557 to 903 s each on 8 vCPUs (AMD EPYC, Intel Xeon).", "search by a learned potential (OrbMol-v2) plus a model of solvation, 2 runs (13 to 15 atoms): 138 to 255 s each on 16 vCPUs (AMD EPYC, Intel Xeon).", "relaxation of the lowest candidates by B3LYP-D4 in C-PCM water, in PySCF, 5 runs (2 to 15 atoms): 12 to 258 s each on 4 vCPUs (AMD EPYC).", "vibrations by B3LYP-D4 in C-PCM water, in PySCF (15 atoms): 170 s on 16 vCPUs (AMD EPYC).", "vibrations by B3LYP-D4 in C-PCM water, in PySCF, 4 runs (2 to 13 atoms): 7 to 166 s each on 4 vCPUs (AMD EPYC).", "search by a learned potential (OrbMol-v2) plus a model of solvation, 3 runs (2 to 10 atoms): 11 to 213 s each on 4 vCPUs (AMD EPYC).", "def2-TZVPD single points in PySCF, in four functionals in SMD water, and in ωB97M-V also in C-PCM and a vacuum, 5 runs (2 to 15 atoms): 11 to 197 s each on 4 vCPUs (AMD EPYC)."]}